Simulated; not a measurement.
{"formula": "CaPt(BO3)2", "space_group": "R-3", "property": "band gap under pressure", "method": {"name": "r²SCAN, from cells of slightly less and more volume with the shape and atoms relaxed, at 0 K", "program": "dft", "known_error": "In our tests of r²SCAN on nine mostly stiff crystals without moments, the gap's dE/d ln V was on average 1.0 eV from the measured one and its dE/dP 7 meV per GPa, though a soft crystal's error per GPa can be many times that."}, "notes": ["The slopes leave out spin–orbit coupling, which can change them.", "The remaining notes are on the crystal's structure and ground state.", "In our tests on compounds of Rh, Ir, Pd, Pt or Au with oxygen or a halogen, the gap in r²SCAN was typically 30 to 50% narrower than HSE06's, which may itself be too wide."], "structure": {"cell": {"a": 4.793, "c": 16.033}, "sites": [["Ca", "3a", 0, 0, 0], ["Pt", "3b", 0, 0, 0.5], ["B", "6c", 0, 0, 0.2349], ["O", "18f", 0.0266, 0.2989, 0.2397]], "relaxed_in": "r²SCAN", "starting_structure": "a calculated one, made by putting other elements into a structure from the Materials Project or the Crystallography Open Database and relaxing it with the learned potential PET-OMat"}, "values": {"gap_slope_with_pressure_meV_per_GPa": 12.5, "gap_slope_with_log_volume_eV": -1.64, "least_direct_gap_slope_with_log_volume_eV": -1.91, "hydrostatic_bulk_modulus_GPa": 131}, "ground_state": {"method": "r²SCAN", "program": "dft", "energy_above_hull_meV_per_atom": 10, "band_gap_eV": 2.73, "band_gap_with_spin_orbit_eV": 2.72, "magnetic_order": "none"}, "notes_on_the_results": {"notes": ["With 2% less and more volume (steps of 0.02 in ln V), and the shape and atoms relaxed, the pressure changes by +2.75 and −2.49 GPa, which is a bulk modulus of 131 GPa. Each 1% of volume changes a by 0.17% and c by 0.65%.", "The r²SCAN gap changes by +33 meV when squeezed and by −32 meV when stretched, so dE/d ln V is −1.64 eV and dE/dP is 12.5 meV per GPa.", "The least direct gap changes by +39 meV when squeezed and by −38 meV when stretched, so its dE/d ln V is −1.91 eV and its dE/dP is 14.6 meV per GPa."]}, "run_times": {"this_property": ["r²SCAN relaxation in a fixed cell, 5 runs (10 atoms, 432 k-points): from 6 s to 14 s (both of those: 2 steps) on 16 vCPUs, summing to 53 s.", "r²SCAN single point with band energies, 3 runs (10 atoms, bands at 51 k-points): from 10 s to 12 s (both of those: 98 k-points) on 4 vCPUs (AMD EPYC), summing to 33 s.", "Together these used 16 vCPU-minutes."]}}